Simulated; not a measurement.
{"material": "amorphous Zn₅₆Sn₂₄Ga₂₀ oxide", "nominal_atomic_percent": {"Ga": 8.55, "O": 57.26, "Sn": 10.26, "Zn": 23.93}, "how_its_cells_were_made": "The learned potential PET-MAD-S 1.6 cooled 6 melts of about 98 atoms (starting temperature 3200 to 3600 K) at 69 to 230 K/ps, with its pressure corrected to DFT's, to 45% of their starting temperature, and then to 300 K in a few ps. VASP, in r²SCAN+rVV10 without spin, then relaxed each glass's atoms and volume at 0 K. Springs kept the hot anions from pairing. So fast a quench leaves more disorder than a real glass has, and the composition may really crystallise or unmix.", "cell": "Number 5 of 6. One cell's values scatter about the glass's.", "atoms_in_the_cell": {"Ga": 10, "O": 59, "Sn": 10, "Zn": 24}, "structure": {"method": "A learned potential's quench, last relaxed in r²SCAN+rVV10 by our DFT code.", "cubic_cell_side_angstrom": 10.797, "positions_angstrom": {"Ga": [[8.19, 0.2, 7.55], [1.11, 0.08, 1.6], [5.74, 10.2, 4.09], [9.18, 8.47, 6.66], [6.91, 5.19, 9.88], [5.98, 7.23, 1.4], [7.93, 5.42, 2.11], [4.28, 1.5, 0.6], [8.33, 8.39, 3.61], [4.79, 5.2, 7.2]], "O": [[9.9, 9.76, 8.09], [8.8, 7.37, 5.08], [2.68, 0.59, 0.82], [5.17, 8.95, 8.17], [4.94, 2.78, 1.79], [3.64, 5.97, 10.78], [2.09, 9.36, 7.55], [5.61, 5.98, 8.77], [3.27, 8.88, 10.31], [1.39, 3.52, 9.87], [9.62, 0.98, 6.5], [8.75, 7.1, 7.81], [0.14, 5.55, 8.72], [7.65, 9.54, 6.58], [10.09, 8.39, 2.91], [3.39, 2.81, 4.89], [7.81, 0.17, 9.4], [7.23, 4.33, 3.45], [1.37, 6.58, 2.82], [9.61, 5.3, 2.84], [10.4, 3.31, 1.21], [4.17, 10.45, 3.07], [4.5, 5.51, 3.43], [0.64, 5.71, 0.42], [5.24, 10.72, 0.45], [3.95, 1.43, 7.58], [1.1, 1.11, 8.37], [10.65, 9.1, 5.69], [7.01, 1.48, 6.77], [4.65, 10.62, 5.69], [10.24, 0.22, 0.73], [6.13, 8.05, 10.57], [0.55, 1.23, 2.89], [6.33, 5.39, 0.89], [6.12, 1.4, 4.22], [0.76, 6.37, 5.84], [5.66, 3.77, 6.28], [3.96, 2.66, 10.06], [10.75, 8.38, 10.32], [2.62, 7.07, 8.59], [3.33, 4.44, 8.22], [5.65, 8.39, 4.57], [9.38, 2.78, 9.11], [2.6, 4.26, 1.86], [1.74, 9.19, 1.92], [8.87, 2.17, 3.77], [4.37, 7.81, 2.01], [0.76, 3.91, 4.19], [1.71, 0.52, 5.42], [6.15, 6.3, 6.22], [7.51, 7.24, 2.38], [7.63, 10.09, 3.69], [8.9, 4.28, 6.29], [1.18, 3.43, 6.93], [2.45, 8.28, 4.79], [3.51, 5.96, 6.03], [7.8, 2.04, 1.15], [6.8, 3.54, 9.14], [8.68, 5.53, 10.48]], "Sn": [[2.07, 5.4, 9.58], [0.59, 10.59, 6.87], [4.99, 1.85, 5.88], [0.51, 7.69, 4.35], [10.25, 4.19, 10.19], [4.48, 7.51, 9.48], [0.69, 4.7, 2.31], [2.56, 2.55, 8.49], [3.68, 9.6, 1.34], [9.56, 1.66, 2.0]], "Zn": [[2.96, 10.15, 4.57], [1.39, 2.1, 4.47], [9.72, 7.02, 9.42], [3.84, 3.61, 3.22], [10.47, 2.39, 7.58], [2.28, 7.44, 6.67], [6.24, 9.9, 9.82], [10.65, 5.03, 6.87], [6.67, 2.53, 2.71], [6.09, 8.34, 6.46], [7.42, 3.32, 7.3], [4.34, 4.18, 0.47], [7.69, 2.07, 10.03], [8.06, 0.88, 4.94], [0.4, 7.78, 1.35], [3.2, 6.22, 2.06], [9.2, 4.0, 4.34], [4.14, 7.2, 4.46], [5.95, 5.11, 4.64], [2.22, 4.52, 5.58], [8.02, 6.04, 6.34], [3.84, 10.27, 7.48], [9.73, 10.14, 9.96], [1.59, 8.74, 9.35]]}}, "density": {"method": "The volume that VASP's r²SCAN+rVV10 gave after the learned potential's quench.", "known_error": "It was 4% from the measured density (root mean square) in 45 oxide glasses and dense films.", "g_per_cm3": 5.8}, "thermal_conductivity": {"method": "Calculated by the harmonic theory of Allen and Feldman, in r²SCAN+rVV10 without spin, by our plane-wave PAW DFT code. That relaxed the cell's atoms again at its volume, to 0.003 eV/Å, and found its force constants by perturbation theory, at 500 eV and Γ. They were interpolated to 4×4×4 wavevectors, with the long-ranged forces of the Born charges. A mode's diffusivity sums its couplings to the others by the heat flux, and we gave that sum's delta function a Gaussian's standard deviation of 0.98 meV, which is four spacings of the lower half of the modes. The modes have Bose–Einstein statistics, and the structure is frozen at every temperature. Anharmonicity, the long free paths of sound waves, any electrons' heat and a film's interfaces are left out.", "known_error": "It usually reads low, and it failed its check on films. For about 55 bulk oxide glasses at room temperature, it gave a median 0.8 of the measured value, and 0.65 to 1.1 for eight in ten. About a quarter of those were measured as diffusivities, which we multiplied by our own heat capacities. For 19 oxide and nitride films the median was 0.8 too, but that range was 0.5 to 1.6, and it predicted the changes between one laboratory's films no better than assuming none. In–Zn and In–Ga–Zn oxides read 0.45 to 0.75, and no oxide of Hf or Zr could be checked. Other temperatures are nearly unchecked, and the cold values can be much lower still, as Si₃N₄'s was at 100 K.", "cautions": ["Some of these results are doubtful; see the notes after them."], "at_300_k_w_per_m_k": 0.808, "along_x_y_and_z_at_300_k_w_per_m_k": [0.797, 0.816, 0.811], "by_temperature_w_per_m_k": {"100 K": 0.466, "150 K": 0.606, "200 K": 0.7, "250 K": 0.764, "300 K": 0.808, "400 K": 0.861, "500 K": 0.89, "600 K": 0.908}, "notes_on_the_results": {"cautions": ["In this cell, some interpolated modes away from Γ are imaginary, and are left out."]}}, "dielectric_response": {"method": "Perturbation theory in r²SCAN+rVV10 by our DFT code, on a shifted 2×2×2 mesh, with the ions' part from the harmonic modes at Γ. One soft mode can dominate that part in a cell.", "known_error": "These weren't themselves checked against measurements. In 356 oxide cells both constants were a median 2% above those of a method in VASP, whose static constant erred by about 25% against measured oxides. That one was 1.6 to 1.8 times too high for five of nine films with much La or Zr, and only 0.4 to 0.6 of the four highest measured constants, those of Nb₂O₅, SrTa₂O₆, LaLuO₃ and a bismuth borate.", "electronic_dielectric_constant": 4.02, "static_dielectric_constant": 13.6, "mean_born_charges_e": {"Ga": 2.9, "O": -2.03, "Sn": 3.93, "Zn": 2.15}}, "notes_on_the_results": {"remarks": ["1 of the 6 melts showed Bragg peaks at first, and ended amorphous only when cooled again, faster."]}, "run_times": ["r²SCAN+rVV10 relaxation, perturbation theory with a field and Allen–Feldman sums in our DFT code (103 atoms): 652 s on 16 vCPUs (AMD EPYC)."]}